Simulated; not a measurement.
{"formula": "Ag6Au2Al", "space_group": "C2/m", "property": "optical response and colour of a metal", "method": {"name": "r²SCAN", "program": "dft", "known_error": "In our tests on 21 metals, its reflectance near 633 nm missed the measured one by 4 percentage points in the median, but by 19 to 28 in copper, TiN and AuAl₂, and in an earlier test by 38 in VN."}, "notes": ["The spectrum is that of independent particles, without local fields or spin–orbit coupling. The free electrons' damping isn't calculated, but taken as 0.1 eV. The transitions between bands are smeared by 0.1 eV, and their lifetimes, which would smooth peaks and dips, are left out.", "A reflectance is a flat surface's at normal incidence, and the colour is that of its mirror reflection in daylight. They and ε are means over polarisations. The film is free-standing and has that mean ε, and the sunlight is AM1.5G. The sphere is far smaller than the wavelength, and a value for a range is a mean over photon energy.", "r²SCAN puts the filled d bands of Ag and Au too high, so any transitions from them begin too low, in a true metal by some tenths of an eV.", "The lowest plasmon is taken as the first energy at which ε₁ rises through zero with an ε₂ under 2, or under 5 if that zero is sharp."], "structure": {"cell": {"a": 7.448, "b": 14.285, "c": 2.952, "beta": 99.51}, "sites": [["Ag", "4i", 0.3294, 0, 0.1724], ["Ag", "8j", 0.1611, 0.3295, 0.3151], ["Au", "4g", 0, 0.1497, 0], ["Al", "2c", 0, 0, 0.5]], "relaxed_in": "r²SCAN", "starting_structure": "a calculated one from the Alexandria database"}, "values": {"unscreened_plasma_energy_of_free_electrons_eV": 6.96, "least_unscreened_plasma_energy_over_polarisations_eV": 6.69, "polarisation_of_plasmon_and_onset": "none, as they are those of the mean ε", "lowest_plasmon_eV": null, "interband_onset_eV": null, "reflectance_percent": {"450 nm": 71, "550 nm": 74, "633 nm": 78, "650 nm": 79}, "permittivity_at_633_nm": {"ε1": -15, "ε2": 9.2}, "interband_ε2": {"0.5 eV": 96, "0.75 eV": 40, "1 eV": 25, "1.25 eV": 23, "1.5 eV": 14, "2 eV": 8.5, "3 eV": 4.2, "5 eV": 3.8}, "plasmonic_quality_−ε1/ε2_at_633_nm": 1.6, "colour_CIELAB": {"L*": 89, "a*": 1, "b*": 3, "C*": 3}, "sunlight_absorbed_by_an_opaque_piece_percent": 20, "daylight_through_a_10_nm_film_percent": 36, "width_of_hyperbolic_range_eV": 0.0, "absorption_of_a_small_sphere_in_water_um2_per_um3": {"400 to 700 nm": 26, "700 to 1350 nm": 2.2}, "mean_interband_ε2_from_800_to_2500_nm": 33}, "ground_state": {"method": "r²SCAN", "program": "dft", "energy_above_hull_meV_per_atom": 55, "magnetic_order": "none"}, "notes_on_the_results": {"notes": ["The free electrons' plasma energy is 6.96 eV (7.1 perpendicular to the ab plane, 7.1 along b and 6.7 along a). The mean ε₁ first rises through zero at 6.19 eV, but with an ε₂ of 3.0 that is too damped to count as a plasmon. With such a loss a zero counts only if its width is under a fifth of its energy, and this one's width is more than that energy. The mean ε has no plasmon up to 22 eV.", "Up to 8 eV, the mean ε₂ of the transitions between bands has a local peak of 5.1 at 3.6 eV. It is already over 1 at 0.3 eV, the lowest energy that is looked at, so no onset is given.", "At 633 nm, by axis, ε is −18 + 5.0i nearly perpendicular to the ab plane, −15 + 10i along b and −11 + 13i at 3° from a. Depending on the polarisation, the reflectance runs from 68 to 89%, a contrast of 21 points.", "The absorption of a small sphere of it in water has no strong, clear peak between 0.5 and 5 eV, but rises to 98 μm² per μm³ by 5 eV. The sphere's plasmon needs ε₁ near −3.5 and a small ε₂.", "From 5.84 eV to 6.39 eV, ε₁ is negative for one polarisation and positive for another. But to count as hyperbolic it has to be larger in size than ε₂ in both, and no such range is 0.05 eV wide. Within that stretch it comes nearest at 6.18 eV, where ε is −0.18 + 2.9i at 12° from a and 0.19 + 3.1i at 21° from c."]}, "run_times": {"this_property": ["r²SCAN single point with independent-particle optics (9 atoms, 432 k-points, 108-point k-mesh for the optics, 127 bands, k·p interpolation between the k-points): 2.8 min on 4 vCPUs (Intel Xeon)."]}}